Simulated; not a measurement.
{"formula": "CaCrSi4O10", "space_group": "P4/ncc", "property": "altermagnetism and spin splitting", "method": {"name": "r²SCAN+U (U = 1 eV on Cr)", "program": "dft", "known_error": "Its classing of a given order agreed with a second analysis for all 137 antiferromagnets in our tests, so it is as sure as the calculated order and structure."}, "notes": ["These values belong to the calculated collinear order, which may well not be the real one, and another order would have others.", "The remaining notes are on the crystal's structure and ground state.", "In our tests on oxides, the gap in r²SCAN with a U missed measured ones by 0.5 eV on average, and was about as often too wide as too narrow.", "r²SCAN+U can choose the wrong magnetic order, or give one to a crystal that really has none."], "caution": "Some of these results are doubtful; see the notes after them.", "structure": {"origin_choice": 2, "cell": {"a": 7.389, "c": 15.155}, "sites": [["Ca", "4b", 0.75, 0.25, 0], ["Cr", "4c", 0.25, 0.25, 0.0795], ["Si", "16g", 0.0022, 0.0781, 0.3526], ["O", "8f", 0.5428, 0.4572, 0.25], ["O", "16g", 0.0004, 0.1457, 0.0815], ["O", "16g", 0.0004, 0.2043, 0.8729]], "relaxed_in": "r²SCAN+U (U = 1 eV on Cr)", "starting_structure": "a measured one from the Crystallography Open Database"}, "values": {"is_altermagnet": false, "largest_spin_moment_within_a_sphere_μB": 3.02, "best_other_order_less_best_altermagnet_meV_per_magnetic_atom": -0.2}, "ground_state": {"method": "r²SCAN+U", "program": "dft", "energy_above_hull_meV_per_atom": 24, "magnetic_order": "antiferromagnetic", "kind_of_order_is_decided_in_this_method": false}, "notes_on_the_results": {"notes": ["In the calculated order, spins are opposed in all of the Cr–Cr pairs at 5.75 Å and in all at 7.35 Å. The real crystal's pattern can be another.", "It isn't an altermagnet, since an inversion takes one spin's atoms to the other's, which makes the two spins' bands the same at every k-point. Of the orders that were searched, the best altermagnet lies within 0.5 meV per Cr of it, which is too close to rank. That compares the best order of each sort on the structure and k-points of the search's rougher runs, and so leaves out what each gains by relaxing.", "The remaining notes are on the crystal's structure and ground state.", "The lowest calculated mixture of competing phases rests on the fitted energy of Cr, with which that metal's compounds are usually off by 0.1 eV for each of its atoms, and seldom by over 0.3. Alloys and other metal-rich compounds of Cr are left out in r²SCAN+U, and one of them might lower the mixture.", "The magnetic order is undecided, since the lowest states are too close to rank with confidence.", "The gap depends on the order: in r²SCAN+U and on the same k-points, another state, with a net moment of 2.0 μB per formula unit, has a gap that is 0.14 eV narrower."]}}